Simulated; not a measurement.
{"formula": "C10H7F2MnO2", "space_group": "P-1", "property": "band gap", "method": {"name": "HSE06, without phonons or spin–orbit coupling, but for the values that name the coupling", "program": "dft", "known_error": "In our tests on crystals of molecules or rare-gas atoms, HSE06's gap was 2 to 4.6 eV narrower than our G₀W₀'s and 3.8 narrower than one measured band gap, though 0.3 above one edge of absorption."}, "notes": ["Coordinates of k are in the reciprocal axes of the conventional cell."], "structure": {"cell": {"a": 6.621, "b": 7.925, "c": 8.937, "alpha": 88.29, "beta": 97.58, "gamma": 105.08}, "sites": [["Mn", "2i", 0.2256, 0.1893, 0.2395], ["H", "2i", 0.0666, 0.4861, 0.1504], ["H", "2i", 0.0829, 0.2594, 0.934], ["H", "2i", 0.3352, 0.0219, 0.5072], ["H", "2i", 0.3283, 0.6409, 0.7631], ["H", "2i", 0.4298, 0.5456, 0.3361], ["H", "2i", 0.4575, 0.1843, -0.0126], ["H", "2i", 0.5151, 0.2356, 0.4833], ["C", "2i", 0.0482, 0.9051, 0.7811], ["C", "2i", 0.0597, 0.2852, 0.5256], ["C", "2i", 0.183, 0.2266, 0.4501], ["C", "2i", 0.1964, 0.4305, 0.1392], ["C", "2i", 0.2055, 0.3114, 0.025], ["C", "2i", 0.2722, 0.9816, 0.2228], ["C", "2i", 0.3545, 0.1541, 0.4645], ["C", "2i", 0.3895, 0.4628, 0.2372], ["C", "2i", 0.4034, 0.2713, 0.0537], ["C", "2i", 0.4829, 0.6352, 0.815], ["O", "2i", 0.2294, 0.9609, 0.7977], ["O", "2i", 0.3053, 0.8472, 0.2083], ["F", "2i", 0.0865, 0.3106, 0.675], ["F", "2i", 0.1127, 0.6658, 0.5335]], "relaxed_in": "r²SCAN+rVV10", "starting_structure": "a measured one from the Crystallography Open Database"}, "values": {"band_gap_eV": 4.68, "gap_type": "indirect", "valence_top_at": "zone-boundary point k = (0, 0.5, 0)", "conduction_bottom_at": "zone-boundary point k = (−0.5, 0.5, 0.5)", "least_direct_gap_eV": 4.72, "least_direct_gap_at": "zone-boundary point k = (−0.5, 0.5, 0.5)", "band_gap_with_spin_orbit_eV": 4.68}, "ground_state": {"method": "r²SCAN+rVV10", "program": "dft", "energy_above_hull_meV_per_atom": 432, "band_gap_eV": 3.28, "magnetic_order": "none"}, "notes_on_the_results": {"notes": ["Spin–orbit coupling doesn't change the gap in r²SCAN on this structure, and so is taken not to change HSE06's.", "The remaining notes are on the crystal's structure and ground state.", "Its volume ends 5% smaller than in the measured structure from which it began. The calculation leaves out thermal and zero-point expansion."]}, "run_times": {"this_property": ["HSE06 single point with band energies (44 atoms, 12 k-points, bands at 7 k-points): 43 s on 16 vCPUs (Intel Xeon).", "r²SCAN single point, 2 runs (44 atoms): 13 s (24 k-points) and 24 s (90 k-points) on 16 vCPUs (Intel Xeon).", "r²SCAN single point with band energies, 2 runs (44 atoms, 24 k-points): 11 s (bands at 52 k-points) and 22 s (bands at 118 k-points) on 16 vCPUs.", "r²SCAN+SOC single point with band energies (44 atoms, 24 k-points, with a search for the band edges over many further k-points): 39 s on 16 vCPUs (Intel Xeon).", "Together these used 41 vCPU-minutes.", "Of these, the runs added for a study of the band edges with spin–orbit coupling (methods run: r²SCAN, r²SCAN+SOC) used 29 vCPU-minutes.", "A calculation may also rest on runs that weren't added for it."]}}